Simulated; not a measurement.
{"property": "charge levels of a point defect", "host": "rutile SnO₂", "formula": "SnO2", "space_group": "P4_2/mnm", "defect": "F on a site of O", "symbol": "F_O", "method": "The defects' values and the gaps are calculated by DFT, and not measured. The main ones are the hybrid HSE06's, with PBE0's and r²SCAN's beside them where those were obtained. The program is the DFT code, a plane-wave PAW code, at 420 eV, with one mean-value k-point in each supercell. In every functional the cell is held at r²SCAN's lattice, and the host's sites and the distances between them are r²SCAN's. At each charge r²SCAN relaxed many starts in the small cell (sites, bonds made or broken, spins and random moves), and the best of those in the main cell. HSE06 then relaxed the best few at the charges that might be stable, with further starts where a carrier might settle on one atom. PBE0, whose gap is wider, relaxed HSE06's lowest states again. Charged cells have Kumagai and Oba's correction (Phys. Rev. B 89, 195205), by our own code, with the static permittivity. Band edges are the perfect crystal's in the same functional, a hybrid's from a coarse mesh plus r²SCAN's change to a fine one, and they aren't shifted to the measured gap. As a check of the size, r²SCAN's lowest structures were relaxed again in the large cell. There is no spin–orbit coupling, dispersion term or vibrational energy. Each run's spin is collinear and fixed. Open shells with no net spin were tried only on dangling bonds in a covalent crystal, or where some moments had turned over by themselves. Holes on separate anions were mostly tried only with parallel spins, so their net spin is undecided.", "known_error": "Against 60 measured levels of pairs, most of them in Si and none a deep one in an oxide, this method's HSE06 missed by 0.09 eV on average and by at most 0.42, so close levels or spins may be in the wrong order, and 14 of the 60 came out metastable or at or beyond a band's edge. Against 18 measured binding energies HSE06 missed by 0.21 eV on average and by at most 0.74, nearly always binding too strongly. Other functionals' values weren't checked against measurements. Levels in wide-gap oxides and nitrides are probably less sure, since they move with the share of exact exchange. The large cell moved about 95% of r²SCAN's levels and bindings by 0.09 eV or less, though it tends to move a layered host's further. Searching 61 defects again, with three times the random moves, found a lower state in HSE06 for 5 of them, by 0.2 to 0.5 eV, and at 7 of 183 stable charges.", "definitions": "Each charge has the lowest sites, shape and spin that were found for it, so a level may join states on unlike sites. Levels are thermodynamic. Stable charges, structures and unlabelled values are HSE06's. A level at or just beyond an edge is of a localised state, and may lie inside the real gap, above all where HSE06's is too narrow. Another functional's values are for the same charges, from its own valence band, and may lie outside its own gap. They're left out where no such state was obtained in it, or its lowest isn't counted. A state isn't counted if a carrier has over 30% of its weight spread on the far half of the atoms, so shallow, hydrogen-like levels are missing, and such a donor or acceptor shows as charged across the gap. Nor is one in which the host breaks down at an extreme charge, by joining its anions with more holes than the parts bring or by further atoms leaving their sites, though most that have a milder charge's shape do count, as do most pairs with v_O at +2. Such states weren't searched in full. A state's energy is its cell's less the perfect cell's, with its electrons exchanged at the valence band's top and no reservoir for its atoms. Its nearest atoms are in Å from its middle. An atom's moment is the spin in its share of the cell, which can be a neighbour's dangling bond's. A small v is a vacancy.", "notes_with_values_in_HSE06_unless_they_name_another_method": [], "band_gap_eV": {"HSE06": 2.84, "PBE0": 3.55, "r2SCAN": 1.77}, "stable_charges_in_HSE06": [1], "charge_transition_levels": [], "states": [{"method": "HSE06", "charge": 1, "stable_for_fermi_levels_eV": [0.0, 2.84], "net_spin_μB": 0, "structure": "One F lies on a 3-fold site of O, with 3 Sn at 2.20 to 2.21 Å and 1 O at 2.59 Å.", "energy_eV": {"HSE06": -243.87}, "of_which_Kumagai_Oba_correction_eV": 0.152, "nearest_atoms": ["F 0.00 0.00 0.00", "Sn -1.56 1.56 0.00", "Sn 1.02 -1.01 1.68", "Sn 1.02 -1.01 -1.68", "O 1.84 -1.83 0.00", "O -2.34 0.52 1.57", "O -2.34 0.52 -1.57", "O -0.52 2.35 1.57", "O -0.52 2.35 -1.57"]}], "search": {"charges_tried": [-1, 0, 1], "r2SCAN_relaxations_in_the_small_cell": 121, "r2SCAN_relaxations_in_the_main_cell": 3, "HSE06_relaxations": 1}, "host_crystal": {"lattice": "relaxed in r²SCAN", "primitive_cell_Å": ["0.0000 0.0000 3.2003", "4.7600 0.0000 0.0000", "0.0000 4.7600 0.0000"], "atoms_Å": ["Sn 0.0000 0.0000 0.0000", "Sn 2.3800 2.3800 1.6002", "O 1.4560 1.4560 0.0000", "O 3.3040 3.3040 0.0000", "O 0.9240 3.8361 1.6002", "O 3.8361 0.9240 1.6002"], "static_permittivity_in_r2SCAN_xx_yy_zz": [11.9, 11.9, 9.6], "supercells": {"small": {"atoms": 72, "nearest_image_Å": 9.6}, "main": {"atoms": 120, "nearest_image_Å": 12.4, "matrix": [[-2, 2, -1], [2, -1, -2], [-2, -2, 1]], "k_point": [0.188, -0.23, 0.25]}, "large": {"atoms": 288, "nearest_image_Å": 16.5}}}, "run_times": ["search of many r²SCAN relaxations, four at a time, in the small cell, 3 runs (72 atoms): 299 to 794 s each on 16 vCPUs (AMD EPYC).", "r²SCAN relaxation, in the main cell, 4 runs: 39 to 67 s each on 8 vCPUs (AMD EPYC).", "HSE06 band edges, in the primitive cell (6 atoms): 9 s on 32 vCPUs (AMD EPYC).", "r²SCAN band edges, in the primitive cell, 2 runs (6 atoms): 8 s each on 32 vCPUs (AMD EPYC).", "HSE06 relaxation, in the main cell, 2 runs: 5 to 6 s each on one H100.", "r²SCAN relaxation, in the large cell, 2 runs: 4 to 6 s each on one H100.", "PBE0 relaxation, in the main cell, 2 runs: 5 to 6 s each on one H100.", "PBE0 band edges, in the primitive cell (6 atoms): 8 s on 32 vCPUs (AMD EPYC)."]}